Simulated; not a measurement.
{"material": "amorphous W₄₈Zr₃₈Al₁₄", "family": "amorphous metals", "design": {"base": "W", "second": "Zr", "second_percent": 38, "third": "Al", "third_percent": 14, "fourth": null, "fourth_percent": 0}, "nominal_atomic_percent": {"Al": 14.0, "W": 48.0, "Zr": 38.0}, "method": "One cell of this glass, which learned potentials quenched from the melt and DFT then relaxed. One cell's values scatter about the glass's. So fast a quench leaves more disorder than a real glass has, and the composition may really crystallise or unmix. VASP then calculated the cells in r²SCAN at one k-point, without spin. A cell counts as relaxed if no force is over 0.15 eV/Å. For the moduli, our DFT code relaxed the atoms of this cell further, to a tolerance of 0.01 eV/Å, in r²SCAN at one k-point, at VASP's volume and with spin treated as in VASP. Atoms moved by up to 0.42 Å, so the moduli are of a slightly different structure from the other values'. Our DFT code then relaxed the atoms again under each of six strains, at ±1%. A cell gives no moduli if an atom then moves by over 0.15 Å. One k-point is coarse for a metal, so a finer mesh could move the moduli either way. The moduli are Voigt's averages, an upper bound. Neighbours are counted within the mean of their solid-angle shells, and their means are over the atoms. The mean bond length averages each kind of bond's median. The formation energy is from the elements' crystals and molecules, whose runs had their own cutoff and k-meshes, with no correction.", "check_against_measurements": {"summary": "Against measurements on amorphous metals, this method's mean error, and its root-mean-square error in a change, were: density 3% high and 9% (31 cases); Young's modulus 9% low and 17% (58 cases, and 2 with no value). Over amorphous materials of all sorts, they were 1% high and 2% for 50 bond lengths, and 1% high and 13% for 53 coordination numbers. No formation energy or thermal conductivity was compared. Magnetisations were compared almost only for alloys rich in Fe, Co and Ni. The spins start parallel, so a dilute alloy can keep a moment here and really be no ferromagnet, as Co₄₅Y₅₅ did, with 0.12 T. Moduli for which DFT relaxed the atoms under strain, as here, weren't compared with measurements. In those that were, a learned potential proposed how the atoms shift, which relaxes them less fully, and so gives stiffer values. So this record's method is probably further below measured moduli, on average, than that comparison shows.", "properties": {"density": {"bar": "missed, with an error in a change of 9%, against a bar of 5.5% and 80% for predicting no change", "least_change_taken_as_resolved": "10%"}, "Young's modulus": {"bar": "unchecked", "least_change_taken_as_resolved": "22%"}}}, "known_limit": "The mean bond length averages each kind of bond's median length, by their numbers. So it isn't a true mean, and can't show a tail of long bonds.", "atoms_in_the_cell": {"Al": 14, "W": 48, "Zr": 38}, "density_g_per_cm3": 11.194, "youngs_modulus_gpa": 112.606, "mean_coordination": 12.34, "mean_bond_length_angstrom": 2.988, "formation_energy_ev_per_atom": 0.163, "bulk_modulus_gpa": 151.244, "shear_modulus_gpa": 40.92, "failures": [], "structure_from_the_learned_potential": {"cubic_cell_side_angstrom": 12.347, "positions_angstrom": {"Al": [[5.266, 10.193, 6.134], [1.694, 1.153, 8.907], [7.916, 11.932, 11.885], [11.149, 1.013, 7.896], [7.956, 10.427, 6.685], [5.062, 2.499, 11.789], [11.844, 4.301, 11.031], [5.204, 9.461, 8.979], [9.658, 4.35, 4.369], [7.146, 6.524, 0.082], [9.233, 7.806, 10.428], [2.857, 4.505, 8.34], [0.756, 10.016, 11.846], [6.209, 5.853, 3.936]], "W": [[10.326, 5.256, 6.768], [8.559, 6.776, 5.463], [4.548, 10.581, 3.495], [7.069, 3.042, 3.927], [11.569, 8.911, 9.386], [4.633, 1.154, 9.533], [1.994, 4.023, 5.632], [10.981, 6.168, 9.189], [2.686, 10.251, 5.327], [1.609, 6.006, 10.325], [6.367, 2.202, 6.908], [1.014, 9.532, 7.315], [7.223, 1.493, 10.107], [9.207, 1.763, 3.616], [9.403, 5.354, 11.503], [3.772, 10.291, 0.634], [1.606, 10.997, 2.006], [7.801, 9.251, 12.081], [0.292, 11.319, 9.487], [11.348, 7.811, 6.488], [1.356, 3.984, 2.99], [4.06, 6.752, 9.304], [4.504, 8.043, 4.717], [11.424, 2.352, 2.518], [9.185, 8.155, 7.712], [9.038, 2.55, 6.317], [3.243, 3.164, 1.326], [10.697, 10.607, 7.451], [11.693, 12.296, 3.42], [2.614, 8.845, 2.932], [7.262, 4.485, 6.074], [0.675, 2.611, 0.526], [4.182, 0.138, 5.295], [10.364, 9.916, 11.912], [5.667, 4.108, 1.666], [12.1, 1.666, 10.501], [3.488, 8.38, 7.241], [5.291, 11.434, 10.948], [11.663, 9.569, 1.755], [8.487, 0.475, 7.832], [5.282, 8.666, 11.506], [7.325, 3.926, 11.398], [12.257, 5.19, 4.977], [5.959, 12.144, 7.837], [10.654, 6.958, 4.008], [1.543, 5.148, 0.405], [10.097, 12.3, 5.527], [6.618, 7.142, 9.944]], "Zr": [[8.222, 5.479, 8.566], [9.864, 2.442, 12.336], [4.491, 5.501, 11.832], [5.398, 7.865, 1.873], [1.949, 1.131, 3.527], [1.132, 6.603, 7.808], [6.383, 7.64, 7.099], [3.498, 2.093, 7.057], [6.463, 10.766, 1.607], [11.939, 0.013, 0.477], [9.628, 3.014, 9.315], [0.534, 7.042, 2.442], [2.455, 9.033, 9.921], [4.357, 3.026, 4.232], [10.07, 12.21, 10.198], [3.214, 11.344, 8.11], [2.535, 7.79, 0.297], [7.198, 1.675, 1.303], [5.573, 4.036, 9.079], [7.858, 10.196, 9.493], [4.43, 0.659, 1.936], [9.683, 9.62, 4.641], [7.045, 0.139, 4.732], [2.502, 0.162, 11.56], [9.267, 7.928, 1.688], [0.043, 9.85, 4.54], [3.449, 5.795, 2.869], [11.799, 2.475, 5.306], [4.366, 5.472, 6.266], [1.719, 7.319, 5.19], [0.165, 3.637, 8.152], [2.396, 3.209, 10.713], [7.047, 8.984, 4.139], [9.374, 11.515, 2.044], [8.312, 4.697, 1.923], [0.893, 12.342, 6.32], [11.156, 4.947, 1.588], [11.783, 7.244, 11.795]]}}, "structure_relaxed_by_dft": {"cubic_cell_side_angstrom": 12.341, "positions_angstrom": {"Al": [[5.271, 10.218, 6.151], [1.704, 1.219, 8.878], [7.934, 11.842, 11.919], [11.188, 1.0, 7.86], [7.95, 10.412, 6.683], [5.056, 2.441, 11.826], [11.774, 4.34, 11.021], [5.187, 9.524, 9.041], [9.703, 4.282, 4.33], [7.057, 6.443, 0.122], [9.242, 7.828, 10.326], [2.89, 4.489, 8.385], [0.713, 10.033, 11.842], [6.216, 5.804, 3.935]], "W": [[10.3, 5.214, 6.77], [8.596, 6.718, 5.485], [4.601, 10.528, 3.495], [7.07, 3.021, 3.967], [11.64, 8.905, 9.381], [4.675, 1.241, 9.532], [1.978, 4.035, 5.719], [10.994, 6.207, 9.132], [2.713, 10.245, 5.298], [1.566, 6.028, 10.296], [6.436, 2.189, 6.921], [1.032, 9.531, 7.282], [7.256, 1.355, 10.141], [9.194, 1.695, 3.61], [9.347, 5.438, 11.513], [3.745, 10.272, 0.66], [1.546, 11.01, 2.054], [7.793, 9.127, 12.059], [0.321, 11.35, 9.429], [11.366, 7.78, 6.444], [1.31, 4.033, 3.036], [4.007, 6.787, 9.412], [4.533, 8.041, 4.757], [11.425, 2.326, 2.475], [9.211, 8.167, 7.644], [9.04, 2.463, 6.244], [3.211, 3.189, 1.363], [10.681, 10.595, 7.463], [11.742, 12.252, 3.415], [2.61, 8.851, 2.899], [7.303, 4.478, 6.126], [0.658, 2.642, 0.518], [4.196, 0.179, 5.2], [10.321, 9.903, 11.86], [5.661, 4.054, 1.675], [12.062, 1.703, 10.461], [3.497, 8.418, 7.277], [5.206, 11.531, 10.945], [11.586, 9.581, 1.74], [8.515, 0.428, 7.83], [5.238, 8.661, 11.552], [7.333, 3.882, 11.378], [12.251, 5.207, 4.983], [5.96, 12.155, 7.847], [10.635, 6.914, 3.968], [1.524, 5.176, 0.408], [10.117, 12.279, 5.491], [6.578, 7.169, 9.97]], "Zr": [[8.226, 5.54, 8.632], [9.822, 2.488, 12.257], [4.454, 5.409, 11.856], [5.362, 7.858, 1.893], [1.94, 1.21, 3.425], [1.189, 6.602, 7.749], [6.357, 7.673, 7.185], [3.557, 2.117, 7.028], [6.477, 10.696, 1.606], [11.854, 0.045, 0.427], [9.51, 2.993, 9.214], [0.532, 7.05, 2.437], [2.414, 9.099, 9.905], [4.347, 3.02, 4.218], [10.06, 12.228, 10.178], [3.233, 11.398, 8.095], [2.585, 7.754, 0.228], [7.196, 1.629, 1.339], [5.633, 4.098, 9.08], [7.84, 10.269, 9.51], [4.422, 0.631, 1.92], [9.695, 9.627, 4.631], [7.04, 0.091, 4.73], [2.482, 0.155, 11.524], [9.217, 7.909, 1.719], [0.017, 9.777, 4.543], [3.451, 5.801, 2.854], [11.79, 2.467, 5.276], [4.378, 5.517, 6.303], [1.784, 7.319, 5.171], [0.169, 3.664, 8.161], [2.355, 3.22, 10.739], [7.09, 8.922, 4.193], [9.383, 11.433, 2.105], [8.312, 4.647, 1.933], [0.971, 12.337, 6.247], [11.153, 4.964, 1.571], [11.718, 7.247, 11.795]]}}, "run_times": ["tight r²SCAN relaxation in our DFT code, 6 runs (100 atoms): 34 to 96 s each on 16 vCPUs (AMD EPYC, Intel Xeon).", "r²SCAN relaxations in our DFT code at a strain of each sign, 28 runs (100 atoms): 50 to 177 s each on 16 vCPUs (AMD EPYC, Intel Xeon)."]}